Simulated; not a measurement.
{"formula": "Ag3Fe2Br8", "space_group": "C2/m", "property": "electric field gradients and quadrupole couplings", "method": {"name": "r²SCAN+U+rVV10 (U = 2.5 eV on Fe)", "program": "dft", "known_error": "In our tests on 74 crystals, none a known magnet or with a U, 83 quadrupole couplings lay typically 10% from the measured ones, but small ones can be far off, and in four salts with nearly degenerate d orbitals Fe's Mössbauer splittings were mostly 1.6 to 3 times too large."}, "notes": ["The gradients are for atoms at rest. Vzz is the tensor's principal value of largest size. A coupling is the size of eQVzz/h, for the isotope's tabulated quadrupole moment Q (Stone, IAEA, INDC(NDS)-0833, 2021). A site's number counts its element's sites in the structure's order.", "The gradients are those of the magnetic state, whose order, uneven filling of the orbitals or slight distortion can give a site a gradient or an asymmetry that the structure's symmetry forbids. Where it makes a site's atoms differ, the largest is given. An NQR line leaves out the hyperfine field of that order, which would split it.", "The remaining notes are on the crystal's structure and ground state.", "In our tests on five chlorides and bromides, the gap in r²SCAN with a U was up to 1.5 eV too narrow.", "r²SCAN+U+rVV10 can choose the wrong magnetic order, or give one to a crystal that really has none."], "caution": "Some of these results are doubtful; see the notes after them.", "structure": {"cell": {"a": 13.39, "b": 8.034, "c": 6.896, "beta": 107.93}, "sites": [["Ag", "2a", 0, 0, 0], ["Ag", "4h", 0, 0.2789, 0.5], ["Fe", "4i", 0.3145, 0, 0.8709], ["Br", "4i", 0.1226, 0, 0.7326], ["Br", "4i", 0.3577, 0, 0.2376], ["Br", "8j", 0.1233, 0.2522, 0.2566]], "relaxed_in": "r²SCAN+U+rVV10 (U = 2.5 eV on Fe)", "starting_structure": "a calculated one from the Alexandria database"}, "values": {"sites": {"Ag1": {"Vzz_1e21_V_per_m2": 1.55, "asymmetry": 0.5}, "Ag2": {"Vzz_1e21_V_per_m2": 2.67, "asymmetry": 0.21}, "Fe": {"Vzz_1e21_V_per_m2": 15.1, "asymmetry": 0.48}, "Br1": {"Vzz_1e21_V_per_m2": 15.7, "asymmetry": 0.09, "Vzz_axis": "towards a neighbouring Fe", "isotope": "79Br", "quadrupole_coupling_size_MHz": 117, "highest_NQR_line_MHz": 58.8}, "Br2": {"Vzz_1e21_V_per_m2": 22.4, "asymmetry": 0.07, "Vzz_axis": "at 19° to its shortest bond (to Fe)", "isotope": "79Br", "quadrupole_coupling_size_MHz": 167, "highest_NQR_line_MHz": 83.7}, "Br3": {"Vzz_1e21_V_per_m2": -18.9, "asymmetry": 0.88, "Vzz_axis": "at 78° to its shortest bond (to Fe)", "isotope": "79Br", "quadrupole_coupling_size_MHz": 141, "highest_NQR_line_MHz": 78.9}}}, "ground_state": {"method": "r²SCAN+U+rVV10", "program": "dft", "energy_above_hull_meV_per_atom": 58, "magnetic_order": "antiferromagnetic"}, "notes_on_the_results": {"notes": ["By Löwdin's projections, Br1's p orbital along the axis of Vzz holds 1.77 electrons, and the two across it 1.89 each on average; Br2's p orbital along the axis of Vzz holds 1.74 electrons, and the two across it 1.90 each on average; Br3's p orbital along the axis of Vzz holds 1.93 electrons, and the two across it 1.80 each on average. These counts move charge from anions to cations, so they compare only between sites with like neighbours, and to about 0.03 electron. In our tests an imbalance of under 0.2 electron followed the gradient poorly.", "Where the asymmetry is near 1, Vzz's sign and axis say little.", "The remaining notes are on the crystal's structure and ground state.", "The electrons with a U may settle in several states, and this is the lowest that a search found in this cell."]}, "run_times": {"this_property": ["r²SCAN+U+rVV10 single point with electric field gradients, 2 runs (26 atoms, spin-polarised): 2.5 min (160 k-points) and 3.6 min (72 k-points) on 16 vCPUs.", "r²SCAN+U+rVV10 single point (26 atoms, 144 k-points, spin-polarised): 2.7 min on 16 vCPUs (AMD EPYC).", "Together these used 2.3 vCPU-hours."]}}